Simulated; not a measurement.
{"formula": "SrRh2Ge2", "space_group": "I4/mmm", "property": "dilute substitutional solute", "of": {"solute": "Sb"}, "method": {"name": "r²SCAN supercell, relaxed in a fixed cell and corrected for its strain", "program": "dft", "known_error": "In pure non-magnetic metals, plain r²SCAN missed 22 measured heats of solution by 0.13 eV on average and up to 0.5, 32 changes of volume by 0.6 Å³ and up to 3.8, with transition metals' the worst, and 18 bindings with a vacancy by 0.07 eV and up to 0.2, and all three heats at saturation were 0.3 to 0.7 eV too high; no compound was checked."}, "notes": ["One atom of Sb took the place of one of Ge or Sr or Rh in a supercell of 50 atoms that repeats every 9.4 Å, and the atoms were relaxed in the fixed cell. Each of three unlike sites was calculated."], "caution": "Some of these results are doubtful; see the notes after them.", "values": {"replaces": "Ge", "heat_of_solution_from_its_element_eV": -1.23, "chemical_potential_of_the_replaced_atom_for_that_heat_from_its_element_eV": -1.63, "heat_of_solution_at_saturation_eV": 0.23, "change_of_volume_Å3_per_solute_atom": 7.5}, "structure": {"cell": {"a": 4.19, "c": 10.864}, "sites": [["Sr", "2a", 0, 0, 0], ["Rh", "4d", 0, 0.5, 0.25], ["Ge", "4e", 0, 0, 0.3664]], "relaxed_in": "r²SCAN", "starting_structure": "a calculated one from the Materials Project"}, "ground_state": {"method": "r²SCAN", "program": "dft", "energy_above_hull_meV_per_atom": 0, "magnetic_order": "none"}, "notes_on_the_results": {"notes": ["Its heat of solution on Ge is −1.23 eV, counted from rhombohedral Sb (space group R-3m), so dissolving it gives off heat. That is for the growth of the host that favours the solute most, with a chemical potential, counted from the element at 0 K, of −1.63 eV for Ge, in equilibrium with solid SrRh₂Ge (structure by analogy). The heat would be 1.00 eV on Sr and 1.99 eV on Rh, in the growth that favours each. So those differences needn't be site preferences. The Sb prefers the site of Ge to that of Sr by 3.90 eV where the host is grown poorest in Ge, the site of Ge to that of Sr by 0.61 eV where it is poorest in Sr, and the site of Ge to that of Sr by 1.73 eV where it is poorest in Rh. At saturation the heat on Ge is 0.23 eV, with chemical potentials, counted from the elements at 0 K, of −0.55 eV for Sb and −0.72 eV for Ge, in equilibrium with solid SrRh₂Sb₂ from OQMD. That heat depends on how stable solid SrRh₂Sb₂ really is, for which only a predicted structure was used. The higher the heat at saturation, the less dissolves.", "With the Sb on Ge, relaxing moves the nearest atoms: 4 Rh by 0.06 Å outwards; 1 Ge by 0.09 Å outwards. The Sb ends 0.13 Å off the site, and as nearest neighbours has 4 Rh at 2.58 Å and 1 Ge at 2.86 Å. By the cell's stress and the host's bulk modulus, each atom of Sb would swell the crystal by 7.5 Å³, or 39% of a mean atom's volume. For the fixed cell's strain, 0.01 eV has been taken off its energy there. This state has no moments, and no run started with one on the solute.", "On Sr the Sb would change the volume by −0.9 Å³, ends 0.75 Å off the site, and has 4 Rh at 2.83 Å and 5 Ge at 3.09 to 3.28 Å. On Rh it would change the volume by +12.6 Å³, and has 4 Ge at 2.66 to 2.69 Å and 4 Rh at 2.86 to 3.11 Å.", "No site between the atoms was calculated. Each cell was relaxed again after the Sb had been pushed 0.3 Å off its place, so that no symmetry could hold it. That lowered the cell's energy by 0.40 eV for the lone Sb on Sr, and the results above are for that form. A lower form may still have been missed. Zero-point motion and the entropy of vibrations are left out."]}, "run_times": {"this_property": ["Choice of a supercell: 2 s on 16 vCPUs (Intel Xeon).", "r²SCAN single point, 11 runs: from 27 s (5 atoms, 1,680 k-points) to 4.6 min (50 atoms, 168 k-points) on 16 vCPUs (AMD EPYC), summing to 22 min.", "r²SCAN relaxation in a fixed cell, 10 runs (50 atoms, 18 k-points): from 31 s (4 steps) to 83 s (5 steps) on 16 vCPUs (AMD EPYC), summing to 9.4 min.", "Together these used 8.4 vCPU-hours.", "Its runs, timed or not, include those on the perfect crystal, but not any shared ones behind its elements' energies and its competing phases."]}}